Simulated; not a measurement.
{"formula": "Li2BaPH", "space_group": "Cmcm", "property": "refractive index and optical absorption", "method": {"name": "r²SCAN by independent particles, moved to HSE06's gap, without excitons, local fields, phonons or spin–orbit coupling", "program": "dft", "known_error": "In our tests on 54 crystals with direct gaps over 1.2 eV, it missed the refractive index measured below the gap by 3% on average, while Abbe numbers were about a quarter too high, and absorption near the edge was often only half the measured."}, "notes": ["The onsets share the error of HSE06's gap. In our tests on 150 semiconductors to which it gave 1 to 4 eV, HSE06 missed the measured gap by 0.3 eV on average, and was up to about 1 eV too narrow in ionic ones.", "Coordinates of k are in the reciprocal axes of the conventional cell.", "The remaining notes are on the crystal's structure and ground state.", "The gap in r²SCAN is typically 20 to 30% too narrow, by our tests."], "caution": "Some of these results are doubtful; see the notes after them.", "values": {"refractive_index_at_long_wavelengths": 2.55, "electronic_permittivity": 6.52, "refractive_index_at_589_nm": 2.9, "refractive_index_at_589_nm_by_polarisation": {"along a": 2.76, "along b": 3.01, "along c": 2.91}, "birefringence_at_long_wavelengths": 0.23, "birefringence_at_589_nm": 0.249, "abbe_number": null, "onset_of_direct_absorption_at_1_per_μm_eV": 2.29, "onset_above_band_gap_eV": 0.36, "onset_of_direct_absorption_at_10_per_μm_eV": 2.78, "direct_absorption_at_589_nm_per_μm": 0.57, "efficiency_of_an_ideal_solar_cell_0.5_μm_thick_by_direct_absorption_percent": 15.5}, "structure": {"cell": {"a": 4.284, "b": 11.548, "c": 7.193}, "sites": [["Li", "8f", 0, 0.1716, 0.0644], ["Ba", "4c", 0, 0.4346, 0.25], ["P", "4c", 0, 0.7141, 0.25], ["H", "4a", 0, 0, 0]], "relaxed_in": "r²SCAN", "starting_structure": "a calculated one from the Alexandria database"}, "ground_state": {"method": "r²SCAN", "program": "dft", "energy_above_hull_meV_per_atom": 0, "magnetic_order": "none"}, "notes_on_the_results": {"notes": ["Every transition is moved up by 0.28 eV, which makes the least direct gap 1.93 eV, as in HSE06. That is also its band gap.", "The transition across r²SCAN's least direct gap, at the zone-boundary point k = (0, 1, 0), is weak: its Kane energy 2|p|²/m is 0.04 eV, as a mean over polarisations (0.00 along a, 0.00 along b and 0.12 along c). The first transition at that point whose mean Kane energy is 1 eV or more lies 0.80 eV higher.", "Direct absorption that is under 1 per μm, but can still matter in a thick piece, begins at the least direct gap of 1.93 eV.", "Some polarisation reaches 1 per μm at 2.06 eV, and at 2.70 eV all of them do, a spread of 0.64 eV. By axis, it is first reached at 2.06 eV along a, 2.70 eV along b and 2.43 eV along c.", "Up to 9 eV, the mean ε₂, smoothed by 0.1 eV, has peaks of 10 at 3.8 eV and 10 at 5.1 eV.", "Light of 589 nm lies above the direct gap, so the index there is the real part of a complex one, which we haven't tested and which can change fast with the wavelength. The mean index rises by 0.3675 from 656 to 486 nm, for an Abbe number of 5.2, which doesn't count, since the crystal absorbs at or near those wavelengths.", "Sunlight (AM1.5G) offers 16.3 mA/cm² above the band gap of 1.93 eV, of which a film 500 nm thick on a mirror, with no reflection at its front, absorbs 10.4. With only the radiative loss of a perfect absorber with that gap, a film's efficiency would be 15.5%."]}, "run_times": {"this_property": ["HSE06 single point with band energies (10 atoms, 48 k-points, bands at 2 k-points): 9 s on 16 vCPUs (Intel Xeon).", "r²SCAN single point with independent-particle optics (10 atoms, 96 k-points, 68 bands, k·p interpolation between the k-points): 35 s on 4 vCPUs (Intel Xeon).", "r²SCAN single point with independent-particle optics (10 atoms, 96 k-points, 1 k-point for the optics, 26 empty bands): 13 s on 4 vCPUs (Intel Xeon).", "Together these used 5.6 vCPU-minutes."]}}